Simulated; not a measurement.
{"property": "formation energy and charge levels of a defect in a 2D semiconductor or insulator", "host": "monolayer MoSSe (Janus 2H)", "formula": "MoSSe", "defect": "H on a site of Se", "symbol": "H_Se", "series": ["Atoms on a site of Se, in monolayer MoSSe, with what is put in changing", "Monolayers with H on the site of an anion, with the host changing"], "method": "Plane-wave PAW DFT in our DFT code, on a free-standing monolayer that repeats only in its plane, with no symmetry and no vibrations. r²SCAN+rVV10 made 78 rough relaxations in a cell of 48 sites at one k-point, from different sites, remade bonds, random moves and net spins, and from the lowest neutral shapes among 120 relaxations in a learned potential. The search had no starts from the learned potential PET-MAD. In 3,051 other cases its starts gave a neutral form over 0.1 eV (4% of a typical gap) below the other first starts' in 1.0%, and such a form of another defect in 2.4%. That test covered only neutral states. r²SCAN+rVV10 relaxed the lowest few at each charge in the main cell of 108 sites at Γ, and HSE06, which has no dispersion here, relaxed the lowest few of those, and each charge's shape at the next. r²SCAN+rVV10 also tried HSE06's lowest. rev-vdW-DF2 relaxed only r²SCAN+rVV10's lowest, or failing that HSE06's. Each of these three functionals has its own lattice, which is held. Forces were brought under 0.025 eV/Å. The charges from −2 to +2 were tried. The screened hybrid is a single point on HSE06's structure. It is r²SCAN with a share of exact exchange that follows the sheet's calculated screening, from 6% at short range to 100% at long range. Spin–orbit coupling is only in the values that name it, which are single points with any moment along the normal. Each listed charge's lowest state in the main cell was tested by our DFT code's search for lower electronic states. A charged cell is corrected to a lone defect by our own form of the dielectric-slab correction (after Komsa and others, Phys. Rev. X 4, 031044), with r²SCAN+rVV10's static polarisabilities and the far atoms' potentials.", "lab_check_and_known_error": "This kind missed its lab check for levels, sites and ionisation energies, and passed it for the type of doping. The levels were measured by tunnelling in Mo and W dichalcogenides on substrates, while these sheets are free, and are themselves uncertain by 0.1 to 0.35 eV. With spin–orbit shifts added, HSE06's one-electron levels missed 21 measured depths by 0.30 eV on average (14% of the gap, against a mark of 10%), mostly by being shallower, and ordered 87% of clearly different pairs rightly. Its charge transition levels missed 12 by 0.29 eV (15%), the screened hybrid's by 0.27 (14%), and both ordered only 55% rightly. HSE06 had the measured type of doping in 24 of 26 cases, and the site, shape or spin in 10 of 14, some of them measured on thicker crystals, and two hosts' ionisation energies missed by 3% on average. Before doubtful measurements were set aside those were 25 of 29, 10 of 15 and, for three hosts, 6%. No formation energy was checked against a measurement. In r²SCAN+rVV10, and mostly in Mo and W dichalcogenides, a cell about twice as large moved formation energies and levels by 0.02 eV on average (under 1% of the mean energy or gap), though a shallow carrier's can move by 0.2. In that functional VASP repeated 49 formation energies to 0.02 eV on average (0.7% of their mean size), and 99 levels to under 0.01 eV (0.3% of the gap). In 59 cases from across this kind, a search with three times the starts found an HSE06 state that was over 0.1 eV lower (4% of a typical gap) at 10 of 195 charges, by up to 0.85 eV, though at none in a Mo or W dichalcogenide.", "definitions": "A defect counts as named while its guests stay near their sites and no other atom leaves its own by most of a bond. Other defects of the same atoms, such as swaps, weren't searched in full. Charge transition levels are thermodynamic, between the lowest shapes and spins found at each charge, and include the weakly screened energy of charging a sheet in vacuum. Of the band gaps, only the screened hybrid's and G₀W₀'s have that energy too, so a level just beyond another method's edge (a negative depth) can be inside a free sheet's gap. The screened hybrid's depths can be a few tenths of an eV too large, as its gap is mostly wider than G₀W₀'s and lacks spin–orbit coupling. A substrate or a dielectric would narrow the gap, and make donors and acceptors shallower. A carrier spreads over the cell if its mean weight on the outer half of the atoms is over 60% of that on all. A charge that is only such a carrier isn't counted, and a method that doesn't hold a charge has no value for its levels. A defect that is positive at mid-gap acts as a donor, and one that is negative as an acceptor, while a neutral one may still be a deep trap. There two charges are given where a level lies within 0.1 eV, and a neutral defect's spread carrier counts as given up. The screening length is 2π times the in-plane polarisability. One-electron levels are Kohn–Sham eigenvalues above that method's valence band, aligned by the far atoms with no charge correction. They're among the ten bands on either side of the last filled one, less those that spread over the cell. Without spin or spin–orbit coupling each holds two electrons. HSE06's solid reservoirs have r²SCAN+rVV10's cells, which are scaled to its own minimum unless they hold layers, chains or molecules. In a limit that is rich in one of the host's elements, the monolayer sets the other's, and no further compound is considered. A method in which the monolayer is unstable against its elements has no such limits. Heights count from the bent sheet, and nearest atoms are in Å from the defect's middle, with z along the normal. Moments are Hirshfeld's. A small v is a vacancy.", "notes": ["At the charge +2, r²SCAN+rVV10 didn't hold a further hole at the defect.", "In HSE06 the level to the charge -2 lies well inside the conduction band, and isn't listed."], "host_values": {"vacuum": "Energies count from the mean of the two faces' vacuum levels. In HSE06 that of the S face, at positive z, lies 0.78 eV above the Se face's.", "lattice_constants_Å": {"HSE06": [3.215], "r²SCAN+rVV10": [3.237], "rev-vdW-DF2": [3.236]}, "bonds_in_HSE06_Å": {"Mo–S": [2.4], "Mo–Se": [2.5]}, "band_gap_eV": {"HSE06": 2.1, "screened hybrid": 2.59, "r²SCAN+rVV10": 1.67, "rev-vdW-DF2": 1.61, "r²SCAN+rVV10 with spin–orbit coupling": 1.6, "G₀W₀ from r²SCAN, on HSE06's structure": 2.33}, "valence_band_from_the_vacuum_eV": {"HSE06": -6.07, "screened hybrid": -6.33, "r²SCAN+rVV10": -5.88, "rev-vdW-DF2": -5.86, "r²SCAN+rVV10 with spin–orbit coupling": -5.82}, "static_screening_length_in_r²SCAN+rVV10_Å": 46.3, "formation_energy_eV_per_formula_unit": {"HSE06": -2.58, "r²SCAN+rVV10": -2.38, "rev-vdW-DF2": -2.23}}, "formation_energy_when_neutral_eV": {"from H₂ gas and solid Se (P3_121)": {"HSE06": 2.16, "r²SCAN+rVV10": 2.19, "rev-vdW-DF2": 2.15}}, "charge_with_the_Fermi_level_at_mid_gap": {"HSE06": "0", "screened hybrid": "0", "r²SCAN+rVV10": "0", "rev-vdW-DF2": "0"}, "charges_stable_within_the_gap": {"HSE06": [1, 0, -1], "screened hybrid": [1, 0, -1]}, "charge_transition_levels": [{"transition": "(+1/0)", "from_the_vacuum_eV": {"HSE06": -5.54, "screened hybrid": -5.52, "r²SCAN+rVV10": -5.54, "rev-vdW-DF2": -5.49, "r²SCAN+rVV10 with spin–orbit coupling": -5.53}, "above_the_valence_band_eV": {"HSE06": 0.53, "screened hybrid": 0.81, "r²SCAN+rVV10": 0.34, "rev-vdW-DF2": 0.37, "r²SCAN+rVV10 with spin–orbit coupling": 0.28}, "below_the_conduction_band_eV": {"HSE06": 1.58, "screened hybrid": 1.78, "r²SCAN+rVV10": 1.33, "rev-vdW-DF2": 1.24, "r²SCAN+rVV10 with spin–orbit coupling": 1.31}}, {"transition": "(0/-1)", "from_the_vacuum_eV": {"HSE06": -4.62, "screened hybrid": -4.61, "r²SCAN+rVV10": -4.61, "rev-vdW-DF2": -4.53, "r²SCAN+rVV10 with spin–orbit coupling": -4.61}, "above_the_valence_band_eV": {"HSE06": 1.45, "screened hybrid": 1.73, "r²SCAN+rVV10": 1.27, "rev-vdW-DF2": 1.33, "r²SCAN+rVV10 with spin–orbit coupling": 1.21}, "below_the_conduction_band_eV": {"HSE06": 0.66, "screened hybrid": 0.87, "r²SCAN+rVV10": 0.4, "rev-vdW-DF2": 0.28, "r²SCAN+rVV10 with spin–orbit coupling": 0.39}}], "agreement_of_the_methods": "HSE06, r²SCAN+rVV10 and rev-vdW-DF2 agree on the sign of the formation energy from the elements, and span 0.04 eV, or 2% of the largest. HSE06, screened hybrid, r²SCAN+rVV10 and rev-vdW-DF2 agree on its charge at mid-gap. From the vacuum, the 4 functionals' (+1/0) levels span 0.05 eV, or 2% of HSE06's gap. From the vacuum, the 4 functionals' (0/-1) levels span 0.09 eV, or 4% of HSE06's gap.", "states": [{"charge": 1, "method": "HSE06", "net_spin_μB": 0, "structure": "One H lies 0.75 Å inwards from a site of Se, with 3 Mo at 2.03 Å.", "Bader_charges_e": ["H -0.42"], "one_electron_levels_in_the_gap_eV": {"HSE06": ["1.29 (×2): empty, 64% on Mo, 15% on S, 13% on Se, 8% on H"], "r²SCAN+rVV10 with spin–orbit coupling": ["0.73 (×2): empty", "0.76 (×2): empty"]}, "charge_correction_eV": 0.73, "nearest_atoms": ["H 0.00 0.00 -0.78", "Mo -1.54 0.89 0.19", "Mo 1.55 0.89 0.19", "Mo 0.00 -1.78 0.19", "S 0.00 0.00 1.78", "Se -3.12 0.00 -1.54", "Se -1.56 2.70 -1.54", "Se 1.56 -2.71 -1.54", "Se 3.12 0.00 -1.54", "Se 1.56 2.70 -1.54", "Se -1.56 -2.71 -1.54", "Mo 0.00 3.66 0.15", "Mo -3.17 -1.83 0.15", "Mo 3.17 -1.83 0.15"]}, {"charge": 0, "method": "HSE06", "net_spin_μB": 1, "structure": "One H lies 0.72 Å inwards and 0.30 Å sideways from a site of Se, with 2 Mo at 1.91 Å. From it, that site's other neighbours are 1 Mo at 2.42 Å.", "largest_moments_μB": ["Mo 0.77", "Mo 0.07", "Mo 0.07"], "Bader_charges_e": ["H -0.40"], "one_electron_levels_in_the_gap_eV": {"HSE06": ["0.34: up, filled, 63% on Mo, 16% on S, 14% on Se, 7% on H", "1.56: up, empty, 66% on Mo, 13% on S, 13% on Se, 8% on H", "1.68: down, empty, 65% on Mo, 13% on S, 13% on Se, 9% on H", "1.88: down, empty, 63% on Mo, 16% on S, 15% on Se, 6% on H"], "r²SCAN+rVV10 with spin–orbit coupling": ["0.50: filled", "1.00: empty", "1.15: empty", "1.29: empty"]}, "nearest_atoms": ["H 0.00 0.00 -0.81", "Mo 1.30 0.99 0.19", "Mo -0.21 -1.62 0.19", "Mo -1.87 1.08 0.28", "S -0.27 0.15 1.78", "Se 2.88 0.13 -1.55", "Se 1.33 -2.56 -1.55", "Se 1.30 2.83 -1.53", "Se -1.80 -2.54 -1.53", "Se -1.83 2.84 -1.51", "Se -3.38 0.16 -1.51", "Mo 2.94 -1.70 0.15", "S 2.96 0.17 1.67", "S 1.33 -2.64 1.67"]}, {"charge": -1, "method": "HSE06", "net_spin_μB": 2, "structure": "One H lies 0.85 Å inwards from a site of Se, with 3 Mo at 2.02 Å.", "largest_moments_μB": ["Mo 0.68", "Mo 0.67", "Mo 0.67", "Mo -0.10", "Mo -0.10", "Mo -0.10"], "Bader_charges_e": ["H -0.38"], "one_electron_levels_in_the_gap_eV": {"HSE06": ["0.68 (×2): up, filled, 64% on Mo, 15% on S, 13% on Se, 8% on H", "0.07: down, filled, 59% on Mo, 32% on S, 9% on Se"], "r²SCAN+rVV10 with spin–orbit coupling": ["0.06: filled", "0.75: filled", "0.79: filled"]}, "charge_correction_eV": 0.74, "nearest_atoms": ["H 0.00 0.00 -0.66", "Mo 1.56 0.90 0.25", "Mo -0.01 -1.81 0.25", "Mo -1.57 0.90 0.25", "S -0.01 0.00 1.82", "Se -3.12 0.00 -1.52", "Se -1.56 -2.70 -1.52", "Se -1.56 2.69 -1.52", "Se 1.55 -2.70 -1.51", "Se 1.55 2.69 -1.51", "Se 3.11 0.00 -1.51", "Mo 3.20 -1.85 0.16", "Mo 0.00 3.70 0.15", "Mo -3.21 -1.85 0.15"], "next_states_found": [{"higher_by_eV": {"HSE06": 0.15}, "net_spin_μB": 0, "structure": "One H lies 0.77 Å inwards and 0.39 Å sideways from a site of Se, with 2 Mo at 1.90 and 1.92 Å. From it, that site's other neighbours are 1 Mo at 2.46 Å. Its moments are opposed (a broken-symmetry state), so this isn't a true gap between multiplets."}, {"higher_by_eV": {"HSE06": 0.31}, "net_spin_μB": 0, "structure": "One H lies 0.79 Å inwards and 0.34 Å sideways from a site of Se, with 3 Mo at 1.82, 2.15 and 2.19 Å."}]}], "run_times": ["r²SCAN+rVV10 single point in our DFT code (48 atoms): 18 s on 4 vCPUs (AMD EPYC).", "r²SCAN+rVV10 rough relaxations of the search, up to eight in turn, in our DFT code, 20 runs (48 atoms): 34 to 1,678 s each on 4 vCPUs (AMD EPYC 9755).", "relaxations with a learned potential, and not DFT (48 atoms): 3 s on one shared H100.", "r²SCAN+rVV10 single point in our DFT code, 6 runs (108 atoms): 34 to 187 s each on 16 vCPUs (AMD EPYC, AMD EPYC 9755).", "r²SCAN+rVV10 relaxation in our DFT code, 10 runs (108 atoms): 102 to 554 s each on 16 vCPUs (AMD EPYC 9755, Intel Xeon 6975P-C).", "HSE06 single point in our DFT code (108 atoms): 14 s on one H200.", "HSE06 relaxation in our DFT code, 12 runs (108 atoms): 13 to 38 s each on one H100.", "HSE06 search for a lower electronic state in our DFT code, 4 runs (108 atoms): 49 to 70 s each on one H100.", "r²SCAN+rVV10 search for a lower electronic state in our DFT code, 5 runs (108 atoms): 543 to 1,295 s each on 16 vCPUs (AMD EPYC 9755, Intel Xeon 6975P-C).", "screened hybrid single point in our DFT code (108 atoms): 28 s on one H200.", "screened hybrid single point with a search for a lower electronic state in our DFT code, 4 runs (108 atoms): 44 to 156 s each on one H100.", "rev-vdW-DF2 single point in our DFT code (108 atoms): 40 s on 16 vCPUs (AMD EPYC).", "rev-vdW-DF2 relaxation with a search for a lower electronic state in our DFT code, 4 runs (108 atoms): 106 to 518 s each on 16 vCPUs (AMD EPYC 9755).", "r²SCAN+rVV10 spin–orbit single point in our DFT code (108 atoms): 14 s on one H200.", "r²SCAN+rVV10 spin–orbit single point with a search for a lower electronic state in our DFT code, 4 runs (108 atoms): 21 to 55 s each on one H100."]}